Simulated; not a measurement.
{"material": "amorphous SiO₂/largely crystalline HfO₂ with an oxide layer of 50% Dy and 50% Gd", "family": "dipole layers between amorphous silica and largely crystalline hafnia", "design": {"dopant": "Dy", "codopant": "Gd", "share": 50}, "added_cations_1e14_per_cm2": {"Dy": 3.63, "Gd": 3.63}, "method": "Learned potentials made this structure. NEP89 quenched the two films, and PET-MAD relaxed them, and then, with every mass set to 25 u, melted the middle of the stack at 5000 K, held it at 3200 K for 4.5 ps, cooled it to 1400 K in 9 ps and then to 100 K, and relaxed it. r²SCAN in VASP at 420 eV (PAW, Γ point, dipole correction) then relaxed it for up to 12 steps, towards 0.12 eV/Å. Atoms tagged 0 stayed where the potentials put them, and those tagged 2 moved as one body. A threshold shift is the vacuum step of a blank, which is the same stack with a layer of HfO₂, less this stack's. The learned potential is poor for open 4f shells, so it melted Y in place of Dy, and only the DFT relaxation tells the two apart. There Dy is trivalent, with its 4f electrons held in the core, so their levels are left out of the gap. The learned potential is poor for open 4f shells, so it melted Y in place of Gd, and only the DFT relaxation tells the two apart. There Gd is trivalent, with its 4f electrons held in the core, so their levels are left out of the gap. Our DFT code has no PAW file of Eu, Gd or Yb with 4f in the core, so VASP calculated these cells. The undoped ones are our DFT code's.", "check_against_measurements": "This method missed its check: for six elements, differences between mean shifts were 0.32 V off, where 0.25 was allowed and predicting no change gives 0.44. That supports a large change's direction, and not its size. The other quantities are unchecked. Measured with Dy alone, in other stacks: about −0.25 V from a 1 nm cap, of which an unknown share reached the interface (Van Elshocht et al., Journal of Vacuum Science and Technology B 27, 209, 2009). Measured with Gd alone, in other stacks: about −0.35 V from a cap of unknown dose, though +0.11 V without the gate's silicon overlayer (Caraveo-Frescas et al., Applied Physics Letters, 2012).", "limits": "There is no silicon channel, gate metal or fixed charge, and the layer was put at the interface by hand. The potentials have no explicit long-range electrostatics. PET-MAD's energies favour large dipoles more than r²SCAN's do, so it probably exaggerates differences between layers. The slab's free faces can set its gap. The melt's height is fixed by an assumed volume for each oxide, which the added thickness mostly repeats.", "note": "This is one small glass. Its step scatters from glass to glass by 0.6 to 1.2 V, depending on the layer, so only the mean of many is a prediction. A state's shares are of its weight inside VASP's PAW spheres, and another division would give other shares.", "caution": "Some of these results are doubtful; see the notes after them.", "zero_of_the_shifts": "The blank only adds HfO₂ to HfO₂, which should shift nothing, yet its vacuum step lies 0.26 ± 0.05 V from that of the stack with no layer, for an unknown cause. So the zero of these shifts is unsure by about that much, and those from the blank were mostly more negative than the measured ones.", "threshold_shift_of_all_cells_V": {"mean": -0.397, "standard_error": 0.07, "cells": 128, "mean_from_the_stack_with_no_layer": -0.133}, "r2SCAN": {"vacuum_step_hafnia_less_silica_eV": -1.692, "slab_gap_eV": 3.542, "highest_filled_state_shares": {"O": 0.93, "Si": 0.0, "Hf": 0.0, "Dy": 0.07, "Gd": 0.0}, "lowest_empty_state_shares": {"O": 0.17, "Si": 0.0, "Hf": 0.83, "Dy": 0.0, "Gd": 0.0}, "threshold_shift_V": 0.017, "largest_force_left_eV_per_angstrom": 0.111, "dopants": {"Dy": {"effective_coordination_number": 4.98, "oxygen_bond_angstrom": 2.232, "share_of_its_oxygens_on_Si": 0.53, "share_of_its_oxygens_on_Hf": 0.58}, "Gd": {"effective_coordination_number": 5.9, "oxygen_bond_angstrom": 2.317, "share_of_its_oxygens_on_Si": 0.21, "share_of_its_oxygens_on_Hf": 0.83}}, "Si_O_Si_bridges": 42, "oxygens_on_one_Si": 12, "O_O_bonds": 0}, "structure_from_the_learned_potentials": {"cell_angstrom": [10.5, 10.5, 29.0], "elements": "O O O Si O O O Si Si Si O O O O Si O O O O O O O O O O Si Si O O O Si Si O Si O O Si O O O Si Si Si O Si O O Si O O O O O O O O Si O Si O O Si Si O Si O Si Si O Si O O O Hf O O Hf O O Hf O O O Hf O O Hf Hf Hf O O Hf Hf O O O Hf Hf O O O O O O O Hf O Hf Hf Hf O O O O O O O Hf O O Hf O O Hf O Hf O O O Hf Hf O Hf O O O O O O O O Hf Hf O Dy O O O O Dy O Dy Gd O O Dy Gd O Gd O O O O Gd", "tags": "10011101101011011000001010011010111000100000101001110010001011000011011122122111111212222111221121222212211112121222111122112111111121211222212111111111111111111111", "positions_angstrom": [[6.789, 1.943, 12.171], [8.244, 7.063, 5.029], [1.873, 1.411, 6.849], [3.942, 6.786, 10.831], [1.763, 6.493, 14.27], [2.462, 6.619, 10.086], [1.326, 9.439, 7.118], [7.602, 5.663, 11.076], [9.807, 2.751, 9.427], [7.905, 9.722, 8.325], [8.948, 0.381, 12.097], [9.821, 8.393, 6.308], [9.109, 5.634, 11.592], [1.782, 3.966, 12.24], [4.308, 3.884, 6.238], [2.785, 1.642, 11.2], [5.28, 3.143, 10.3], [9.495, 9.501, 8.654], [7.973, 9.884, 5.114], [5.726, 4.216, 5.514], [7.394, 2.097, 5.382], [3.8, 10.243, 7.343], [6.466, 9.449, 12.219], [7.485, 3.846, 7.431], [7.45, 5.644, 9.435], [7.238, 3.66, 5.818], [0.405, 1.994, 6.598], [0.581, 2.6, 10.384], [6.746, 4.531, 11.891], [1.698, 5.361, 7.585], [7.134, 8.001, 12.81], [2.68, 9.256, 7.965], [2.801, 3.949, 9.854], [3.5, 0.801, 9.968], [8.546, 2.149, 10.22], [7.784, 0.582, 7.444], [1.443, 4.853, 6.054], [3.001, 4.612, 5.543], [4.565, 3.21, 12.911], [8.394, 4.509, 5.04], [8.338, 4.94, 8.289], [3.43, 1.327, 7.238], [1.965, 6.646, 8.524], [0.536, 7.417, 8.581], [5.762, 9.434, 10.721], [4.382, 4.26, 7.842], [9.555, 4.299, 9.137], [0.031, 8.687, 7.71], [7.431, 8.528, 7.286], [2.566, 10.04, 9.446], [4.687, 8.221, 10.531], [6.901, 7.049, 11.54], [0.649, 3.451, 5.961], [0.347, 5.81, 5.251], [6.941, 9.587, 9.609], [4.195, 2.248, 6.151], [9.213, 5.822, 5.566], [9.158, 5.789, 7.193], [5.818, 3.204, 11.846], [9.852, 1.128, 5.718], [6.127, 7.855, 14.074], [1.997, 3.086, 10.922], [8.248, 0.815, 5.89], [3.086, 7.684, 7.905], [8.273, 8.459, 5.871], [10.147, 2.132, 7.993], [0.374, 3.579, 15.77], [4.36, 4.186, 9.455], [3.798, 1.894, 8.71], [8.411, 1.846, 11.844], [4.866, 0.277, 10.612], [4.784, 5.632, 10.061], [9.234, 1.07, 21.695], [5.31, 9.907, 22.396], [2.947, 1.1, 16.089], [4.036, 2.764, 23.593], [5.509, 6.227, 22.083], [6.434, 5.557, 18.729], [5.21, 9.816, 20.141], [1.564, 4.564, 19.047], [7.162, 8.418, 18.143], [9.607, 7.871, 21.281], [0.274, 0.345, 17.431], [2.929, 7.79, 23.339], [0.882, 3.537, 17.351], [1.142, 4.44, 21.9], [5.403, 2.694, 22.053], [7.863, 1.027, 23.231], [0.472, 6.436, 21.883], [8.271, 0.983, 18.027], [2.829, 1.67, 19.235], [6.917, 0.604, 19.576], [2.689, 4.443, 23.202], [3.49, 9.744, 23.788], [8.907, 3.804, 21.418], [7.188, 6.99, 21.023], [0.071, 2.638, 22.16], [5.128, 8.864, 18.072], [6.109, 8.175, 22.884], [6.958, 6.015, 23.58], [3.896, 4.347, 21.557], [6.424, 4.413, 21.676], [1.344, 6.051, 17.59], [8.823, 9.548, 23.193], [1.235, 8.385, 22.43], [1.762, 7.851, 18.618], [0.407, 2.907, 19.818], [5.952, 10.032, 14.576], [7.696, 4.336, 19.645], [8.084, 7.649, 22.754], [10.193, 5.027, 15.326], [9.232, 2.697, 23.712], [8.642, 8.134, 13.272], [1.558, 2.773, 23.765], [1.66, 6.198, 23.644], [1.213, 0.781, 22.224], [3.405, 4.248, 18.392], [8.487, 7.577, 19.519], [4.067, 9.858, 13.772], [4.081, 7.151, 18.298], [10.321, 9.877, 21.631], [3.963, 7.817, 21.681], [10.194, 8.045, 18.291], [2.979, 0.014, 20.057], [6.247, 0.084, 23.971], [4.846, 5.339, 17.497], [7.903, 10.466, 15.285], [6.424, 2.562, 19.872], [5.091, 9.024, 16.105], [0.655, 6.857, 15.824], [1.616, 10.164, 16.146], [8.481, 3.444, 18.087], [7.996, 4.341, 23.078], [3.115, 9.535, 18.329], [6.526, 0.966, 21.666], [1.581, 6.403, 20.086], [5.7, 0.53, 17.932], [6.757, 2.78, 23.561], [9.388, 6.073, 23.09], [3.913, 0.968, 21.717], [4.114, 6.055, 23.602], [10.03, 2.154, 18.136], [2.789, 1.163, 23.364], [4.281, 5.782, 15.581], [9.636, 9.947, 13.797], [1.271, 0.103, 14.269], [1.23, 9.499, 20.074], [9.69, 2.457, 15.925], [5.496, 1.38, 15.047], [3.241, 4.781, 13.788], [8.475, 9.716, 20.086], [7.294, 2.156, 16.293], [4.154, 2.085, 17.568], [10.238, 8.645, 15.605], [1.644, 3.386, 14.783], [10.288, 4.648, 12.961], [3.868, 7.728, 14.542], [5.655, 3.537, 16.895], [3.288, 1.324, 13.903], [9.225, 5.728, 19.597], [9.188, 2.902, 12.797], [2.167, 8.206, 16.402], [3.819, 6.538, 12.44], [8.904, 9.547, 17.144]]}, "structure_after_r2SCAN": {"cell_angstrom": [10.5, 10.5, 29.0], "elements": "O O O Si O O O Si Si Si O O O O Si O O O O O O O O O O Si Si O O O Si Si O Si O O Si O O O Si Si Si O Si O O Si O O O O O O O O Si O Si O O Si Si O Si O Si Si O Si O O O Hf O O Hf O O Hf O O O Hf O O Hf Hf Hf O O Hf Hf O O O Hf Hf O O O O O O O Hf O Hf Hf Hf O O O O O O O Hf O O Hf O O Hf O Hf O O O Hf Hf O Hf O O O O O O O O Hf Hf O Dy O O O O Dy O Dy Gd O O Dy Gd O Gd O O O O Gd", "tags": "10011101101011011000001010011010111000100000101001110010001011000011011122122111111212222111221121222212211112121222111122112111111121211222212111111111111111111111", "positions_angstrom": [[6.846, 1.976, 12.175], [8.244, 7.063, 5.029], [1.873, 1.411, 6.849], [3.97, 6.802, 10.796], [1.809, 6.409, 14.226], [2.475, 6.631, 10.083], [1.326, 9.439, 7.118], [7.599, 5.67, 11.036], [9.82, 2.781, 9.41], [7.905, 9.722, 8.325], [9.041, 0.468, 12.034], [9.821, 8.393, 6.308], [9.118, 5.644, 11.506], [1.754, 3.995, 12.202], [4.308, 3.884, 6.238], [2.781, 1.645, 11.189], [5.351, 3.156, 10.252], [9.495, 9.501, 8.654], [7.973, 9.884, 5.114], [5.726, 4.216, 5.514], [7.394, 2.097, 5.382], [3.8, 10.243, 7.343], [6.547, 9.459, 12.186], [7.485, 3.846, 7.431], [7.424, 5.628, 9.406], [7.238, 3.66, 5.818], [0.405, 1.994, 6.598], [0.602, 2.588, 10.345], [6.746, 4.567, 11.89], [1.698, 5.361, 7.585], [7.224, 7.995, 12.732], [2.68, 9.256, 7.965], [2.842, 3.949, 9.863], [3.507, 0.801, 9.962], [8.544, 2.242, 10.219], [7.784, 0.582, 7.444], [1.443, 4.853, 6.054], [3.001, 4.612, 5.543], [4.585, 3.183, 12.827], [8.394, 4.509, 5.04], [8.338, 4.94, 8.289], [3.43, 1.327, 7.238], [1.965, 6.646, 8.524], [0.536, 7.417, 8.581], [5.778, 9.454, 10.719], [4.382, 4.26, 7.842], [9.588, 4.329, 9.111], [0.031, 8.687, 7.71], [7.431, 8.528, 7.286], [2.573, 10.038, 9.451], [4.701, 8.246, 10.515], [6.917, 7.074, 11.458], [0.649, 3.451, 5.961], [0.347, 5.81, 5.251], [6.937, 9.612, 9.597], [4.195, 2.248, 6.151], [9.213, 5.822, 5.566], [9.158, 5.789, 7.193], [5.86, 3.212, 11.808], [9.852, 1.128, 5.718], [6.265, 7.828, 14.018], [1.998, 3.095, 10.906], [8.248, 0.815, 5.89], [3.086, 7.684, 7.905], [8.273, 8.459, 5.871], [10.147, 2.132, 7.993], [0.587, 3.484, 15.662], [4.394, 4.192, 9.444], [3.798, 1.894, 8.71], [8.466, 1.925, 11.839], [4.868, 0.293, 10.635], [4.804, 5.652, 10.02], [9.451, 0.926, 21.425], [5.528, 9.762, 22.126], [3.038, 0.93, 15.933], [4.254, 2.62, 23.324], [5.727, 6.083, 21.813], [6.677, 5.466, 18.552], [5.507, 9.636, 19.952], [1.866, 4.394, 18.884], [7.362, 8.201, 17.927], [9.827, 7.744, 21.025], [0.442, 0.231, 17.295], [3.147, 7.645, 23.07], [1.09, 3.414, 17.24], [1.359, 4.296, 21.631], [5.621, 2.55, 21.783], [8.081, 0.883, 22.962], [0.689, 6.292, 21.613], [8.453, 0.938, 17.81], [3.024, 1.544, 18.949], [7.153, 0.484, 19.354], [2.907, 4.298, 22.933], [3.708, 9.6, 23.519], [9.102, 3.62, 21.164], [7.415, 6.856, 20.772], [0.288, 2.494, 21.89], [5.367, 8.715, 17.953], [6.326, 8.031, 22.615], [7.176, 5.87, 23.311], [4.113, 4.203, 21.288], [6.641, 4.268, 21.406], [1.655, 5.882, 17.434], [9.041, 9.404, 22.924], [1.452, 8.24, 22.161], [2.102, 7.676, 18.441], [0.643, 2.708, 19.662], [6.052, 10.009, 14.512], [7.909, 4.202, 19.432], [8.302, 7.504, 22.485], [10.35, 4.927, 15.297], [9.45, 2.553, 23.443], [8.757, 8.078, 13.122], [1.776, 2.628, 23.496], [1.877, 6.054, 23.374], [1.431, 0.637, 21.955], [3.678, 4.105, 18.177], [8.748, 7.391, 19.268], [4.214, 9.823, 13.658], [4.264, 7.006, 18.129], [10.538, 9.733, 21.362], [4.18, 7.673, 21.412], [10.422, 7.779, 17.968], [3.125, -0.07, 19.829], [6.464, -0.06, 23.701], [5.091, 5.211, 17.305], [8.045, 10.418, 15.096], [6.649, 2.435, 19.621], [5.222, 8.958, 16.008], [0.754, 6.776, 15.824], [1.696, 10.032, 15.958], [8.733, 3.36, 17.881], [8.213, 4.196, 22.809], [3.38, 9.364, 18.208], [6.744, 0.821, 21.397], [1.864, 6.245, 19.897], [5.914, 0.338, 17.788], [6.974, 2.635, 23.292], [9.606, 5.929, 22.821], [4.13, 0.823, 21.448], [4.332, 5.911, 23.332], [10.244, 2.031, 17.98], [3.006, 1.019, 23.094], [4.458, 5.686, 15.436], [9.764, 9.883, 13.619], [1.372, 0.027, 14.088], [1.407, 9.36, 19.808], [9.941, 2.325, 15.763], [5.612, 1.332, 15.066], [3.307, 4.759, 13.721], [8.759, 9.573, 19.723], [7.596, 2.145, 16.063], [4.436, 1.935, 17.255], [10.431, 8.6, 15.426], [1.882, 3.288, 14.718], [10.319, 4.772, 12.92], [3.974, 7.685, 14.463], [5.96, 3.49, 16.698], [3.306, 1.274, 13.744], [9.482, 5.561, 19.463], [9.218, 3.001, 12.796], [2.318, 8.109, 16.283], [3.874, 6.532, 12.394], [9.044, 9.439, 16.983]]}, "notes_on_the_results": {"known_limit": "Where our DFT code holds a lanthanide's 4f shell in the core, it uses pslibrary's PAW files with an added f projector. That projector was set by agreement with VASP, so a repeat in VASP isn't wholly independent. "}, "run_times": ["melt and quench of 2 cells with the learned potential PET-MAD, 64 runs (164 atoms): 2,118 to 5,476 s each on 4 vCPUs (AMD EPYC, Intel Xeon).", "r²SCAN relaxation in VASP, 128 runs (164 atoms): 1,031 to 5,583 s each on 16 vCPUs (AMD EPYC, Intel Xeon).", "HSE06 single point in VASP, 4 runs (164 atoms): 1,487 to 2,239 s each on 16 vCPUs (AMD EPYC)."]}